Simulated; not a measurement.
{"formula": "Ra2ZrTiO6", "space_group": "Fm-3m", "property": "electric field gradients and quadrupole couplings", "method": {"name": "r²SCAN", "program": "dft", "known_error": "In our tests on 74 crystals, 83 quadrupole couplings of various elements lay typically 10% from the measured ones, and within 25% four times in five, though small ones can be far off."}, "notes": ["The gradients are for atoms at rest. Vzz is the tensor's principal value of largest size. A coupling is the size of eQVzz/h, for the isotope's tabulated quadrupole moment Q (Stone, IAEA, INDC(NDS)-0833, 2021).", "The values leave out spin–orbit coupling.", "The remaining notes are on the crystal's structure and ground state.", "Nearly all the compounds of Ra from which the hull is built are copies of like elements' compounds, so a missing competing phase is likelier than usual.", "The gap in r²SCAN is typically 20 to 30% too narrow, by our tests.", "With spin–orbit coupling a gap in r²SCAN is usually too narrow, so it needn't be nearer the real one than the gap without."], "structure": {"cell": {"a": 8.286}, "sites": [["Ra", "8c", 0.25, 0.25, 0.25], ["Zr", "4a", 0, 0, 0], ["Ti", "4b", 0.5, 0.5, 0.5], ["O", "24e", 0.2572, 0, 0]], "relaxed_in": "r²SCAN", "starting_structure": "a guess, made by putting other elements into another crystal's structure, with its cell estimated from like compounds, by learned potentials and a fit to DFT's volumes"}, "values": {"sites": {"Ra": {"Vzz_1e21_V_per_m2": 0.0}, "Zr": {"Vzz_1e21_V_per_m2": 0.0}, "Ti": {"Vzz_1e21_V_per_m2": 0.0}, "O": {"Vzz_1e21_V_per_m2": 1.84, "asymmetry": 0.0, "Vzz_axis": "along ⟨100⟩ (along its bonds to Ti and Zr)", "isotope": "17O", "quadrupole_coupling_size_MHz": 1.14, "highest_NQR_line_MHz": 0.342}}}, "ground_state": {"method": "r²SCAN", "program": "dft", "energy_above_hull_meV_per_atom": 9, "magnetic_order": "none"}, "notes_on_the_results": {"notes": ["Among the atoms of O, Vzz lies along 3 different directions.", "By Löwdin's projections, O's p orbital along the axis of Vzz holds 1.62 electrons, and the two across it 1.67 each on average. These counts move charge from anions to cations, so they compare only between sites with like neighbours, and to about 0.03 electron. In our tests an imbalance of under 0.2 electron followed the gradient poorly."]}, "run_times": {"this_property": ["r²SCAN single point with electric field gradients (10 atoms, 7×7×7 k-mesh): 9 s on 4 vCPUs (Intel Xeon).", "r²SCAN single point (10 atoms, 7×7×7 k-mesh): 16 s on 4 vCPUs (Intel Xeon).", "Together these used 1.7 vCPU-minutes."]}}